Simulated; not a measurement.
{"formula": "Sr2RuO4", "space_group": "I4/mmm", "property": "the elastic constants, and the bulk, shear and Young's moduli", "method": {"name": "small strains, starting from the crystal as relaxed in revPBE", "program": "our DFT code", "run_in": "revPBE", "as_run": ["Our DFT code strained the relaxed crystal, in revPBE."], "in_general": "The cell is strained slightly along each independent direction, its atoms are relaxed, and the elastic constants are read from the stresses, in the ground state's own method and magnetic order. The moduli are Hill's means for a dense polycrystal at 0 K. They say how a perfect crystal gives at first, and nothing of when it yields or breaks. Our DFT code, VASP or ABINIT gives the forces and stresses, and our own scripts fit the constants to them. Outside our DFT code they also relax the atoms, and they correct VASP's stress for its cutoff.", "caveats": ["The ground state's runs didn't search the filling of the open d or f shell, so a state of lower energy, perhaps with a gap, may have been missed."]}, "notes": ["Our DFT code strained the relaxed crystal, in revPBE."], "values": {"bulk_modulus_in_GPa": 122, "shear_modulus_in_GPa": 62, "Young's_modulus_in_GPa": 160}, "structure": {"cell": {"a": 3.915, "c": 12.973}, "sites": [["Sr", "4e", 0, 0, 0.3526], ["Ru", "2a", 0, 0, 0], ["O", "4c", 0, 0.5, 0], ["O", "4e", 0, 0, 0.1621]], "relaxed_in": "revPBE", "starting_structure": "a measured one from the Crystallography Open Database"}, "notes_on_the_results": {"notes": ["Elastic constants in GPa (atoms relaxed under strains of about 2%, x along a and y in the plane of a and b, averaged over magnetic domains): C₁₁ = 227, C₁₂ = 77.5, C₁₃ = 71.8, C₃₃ = 201, C₄₄ = 59.3, C₆₆ = 52.0.", "A polycrystal, by Hill's mean: bulk modulus 122 GPa, shear modulus 62.5 GPa, Young's modulus 160 GPa, Poisson's ratio 0.28."]}, "run_times": {"this_calculation": ["Our DFT code, revPBE relaxation in a fixed cell for the elastic constants, 13 runs (28 atoms, 252 k-points, spin-polarised): from 2.4 min (5 steps) to 11 min (6 steps) on 16 vCPUs, summing to 51 min."]}}